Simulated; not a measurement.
{"formula": "NiAu2InO6", "space_group": "C2/c", "property": "orbital make-up of the electronic states", "method": {"name": "r²SCAN+U (U = 2.4 eV on Ni), with Löwdin's projections of the states", "program": "our DFT code", "known_error": "In our tests on eleven compounds of Cr to Ni, VASP's U, which acts on other orbitals than our DFT code's, gave the d states 1 to 9 points more of the valence edge, in one made the lowest empty state another band's, and moved the d states' centre up by up to 0.4 eV and the anion's p down by up to 0.6 in the five where those were compared, while another choice of orbitals often changes a share by 10 to 60% of itself."}, "notes": ["Our DFT code projects the states on free atoms' orbitals, made orthogonal by Löwdin's method, and our own script averages over energy, so counts and shares are approximate.", "A shell's centre is the mean energy of the middle 80% of its filled states, over all its element's atoms, and its marks are the means around their 10% and 90% points. Its count includes its share of the bonds, so a formally empty shell has one too.", "What a shell has below the lowest energy that is counted, as in the 2s bands of N, O and F, is left out, so its count can be short.", "Energies are from the valence-band top, and states are counted down to −12 eV, or −17 for In 5s. A shell may have gaps between its marks, so its centre is a mean and needn't be a level. Weight in a distant band can pull a mark far out, and the centre too.", "The U lowers the filled states of the shell that it acts on and raises the empty ones, so these figures depend on its size.", "The shares of the highest filled and the lowest empty state are means over any states that are degenerate with them. Those within 0.3 eV can differ, since a flatter band nearby can outweigh that state.", "The rest of the states lies in shells that aren't named, such as most elements' outer s, or in no orbital, as between the atoms. Most metals' empty p shells aren't projected on, so their neighbours' counts and shares take in part of that weight.", "These states are calculated without spin–orbit coupling, which would split Au 5d and In 5p.", "The remaining notes are on the crystal's structure and ground state.", "In our tests on oxides, the gap in r²SCAN with a U missed measured ones by 0.5 eV on average, and was about as often too wide as too narrow.", "r²SCAN+U can choose the wrong magnetic order, or give one to a crystal that really has none."], "caution": "The crystal's structure or ground state is in some doubt; see the notes after the results.", "values": {"filled_shells": {"Ni 3d": {"electrons_per_atom": 8.1, "centre_eV": -3.49, "lower_mark_eV": -5.8, "upper_mark_eV": -1.6}, "Au 5d": {"electrons_per_atom": 8.7, "centre_eV": -3.95, "lower_mark_eV": -6.8, "upper_mark_eV": -1.2}, "In 5s": {"electrons_per_atom": 0.6, "centre_eV": -5.19, "lower_mark_eV": -7.2, "upper_mark_eV": -2.1}, "In 5p": {"electrons_per_atom": 0.7, "centre_eV": -3.86, "lower_mark_eV": -6.7, "upper_mark_eV": -1.2}, "O 2p": {"electrons_per_atom": 4.9, "centre_eV": -3.34, "lower_mark_eV": -6.7, "upper_mark_eV": -0.7}}, "shares_within_0.3_eV_of_the_valence_band_top_percent": {"O 2p": 69, "Au 5d": 26, "Ni 3d": 3, "In 5p": 1, "the rest": 2}, "shares_within_0.3_eV_of_the_conduction_band_bottom_percent": {"O 2p": 50, "Ni 3d": 35, "Au 5d": 6, "In 5p": 1, "In 5s": 1, "the rest": 7}, "shares_of_the_highest_filled_state_percent": {"O 2p": 63, "Au 5d": 34, "the rest": 2}, "shares_of_the_lowest_empty_state_percent": {"O 2p": 49, "Ni 3d": 36, "Au 5d": 4, "In 5p": 2, "the rest": 8}}, "structure": {"cell": {"a": 11.729, "b": 7.213, "c": 5.767, "beta": 103.47}, "sites": [["Ni", "4e", 0, 0.1113, 0.25], ["Au", "8f", 0.247, 0.363, 0.2502], ["In", "4e", 0, 0.6642, 0.25], ["O", "8f", 0.077, 0.3064, 0.1314], ["O", "8f", 0.084, 0.0788, 0.6315], ["O", "8f", 0.1781, 0.3863, 0.7213]], "relaxed_in": "r²SCAN+U (U = 2.4 eV on Ni)", "starting_structure": "a calculated one from the Alexandria database"}, "ground_state": {"method": "r²SCAN+U", "program": "our DFT code", "energy_above_hull_meV_per_atom": 59, "magnetic_order": "antiferromagnetic"}, "notes_on_the_results": {"notes": ["The remaining notes are on the crystal's structure and ground state.", "The crystal's relaxation moved far from the starting structure.", "The electrons with a U may settle in several states, and this is the lowest that a search found in this cell."]}, "run_times": {"this_property": ["Our DFT code, r²SCAN+U single point with density of states (40 atoms, 60 k-points, 400-point k-mesh for the density of states, spin-polarised): 3.1 min on 16 vCPUs (AMD EPYC)."]}}